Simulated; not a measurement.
{"formula": "Cs2EuI4", "space_group": "I4/mmm", "property": "magnetic ground state among collinear orders", "method": {"name": "r²SCAN+rVV10", "program": "dft", "known_error": "On compounds whose moments are Eu's in our tests, it told rightly whether a magnet has a net moment or is an antiferromagnet in 40 of 65, gave a net moment to 25 of the 51 antiferromagnets, and gave moments to all 6 that have no magnetic order. Its competing phases and elements may have used any of our builds. Put on one zero, their energies agreed within 0.13 meV per atom in nine of ten, but about one magnetic run in fifty ended in another state."}, "notes": ["The moments are spins alone, and a site's is that within a sphere whose radius is about 0.4 of its atom's shortest bond.", "The values with spin–orbit coupling rest on a further run, with no atom moved and the spins started along c. All the others leave it out.", "r²SCAN can make the volume of a compound of divalent Eu 5% too small.", "r²SCAN puts europium's filled 4f states too high, so the real gap may be much wider than r²SCAN's.", "With spin–orbit coupling a gap in r²SCAN+rVV10 is usually too narrow, so it needn't be nearer the real one than the gap without."], "caution": "Some of these results are doubtful; see the notes after them.", "values": {"magnetic_order": "ferromagnetic", "kind_of_order_is_decided_in_this_method": false, "net_moment_μB_per_formula_unit": 7.0, "magnetisation_T": 0.22, "site_moments_μB": {"Eu": 6.91}, "with_spin_orbit": {"sizes_of_spin_moments_μB": {"Eu": 6.88}, "net_spin_moment_μB_per_formula_unit": 6.98}, "without_it_on_the_same_k_points": {"sizes_of_spin_moments_μB": {"Eu": 6.91}, "net_spin_moment_μB_per_formula_unit": 7.0}, "list_of_orders": [{"order": "spins opposed in all of the Eu–Eu pairs at 6.24 Å and half at 10.54 Å", "energy_meV_per_magnetic_atom": -0.2}, {"order": "parallel spins", "energy_meV_per_magnetic_atom": 0}, {"order": "spins opposed in none of the Eu–Eu pairs at 6.24 Å and all at 10.54 Å", "energy_meV_per_magnetic_atom": 0.0}, {"order": "spins opposed in half of the Eu–Eu pairs at 6.24 Å and half at 10.54 Å", "energy_meV_per_magnetic_atom": 0.0}]}, "structure": {"cell": {"a": 6.237, "c": 19.141}, "sites": [["Cs", "4e", 0, 0, 0.3626], ["Eu", "2a", 0, 0, 0], ["I", "4c", 0, 0.5, 0], ["I", "4e", 0, 0, 0.1671]], "relaxed_in": "r²SCAN+rVV10", "starting_structure": "a calculated one, made by putting other elements into a structure from the Materials Project or the Crystallography Open Database and relaxing it with the learned potential PET-OMat"}, "ground_state": {"method": "r²SCAN+rVV10", "program": "dft", "energy_above_hull_meV_per_atom": 47}, "notes_on_the_results": {"notes": ["By their coarse meshes of k-points, the list's energies can be several meV off.", "The lowest orders that were compared lie within 1 meV per magnetic atom of each other, so in this method the crystal would order only below about 10 K, if at all, unless other pairs of spins couple more strongly.", "The magnetic order is undecided, since the lowest states are too close to rank with confidence. One of them has opposed spins and no net moment, and the values are for another. The pairs that I bridges at over 140° are Eu–I–Eu at 6.24 Å (180°).", "No state is clearly lower than this one, of those found from four collinear starts. The list's distances and energies, per Eu, are from rougher runs with fewer k-points, on the structure relaxed from parallel spins. With the full k-points, and relaxed only where that promised a gain, the best other state lies 0.2 meV per Eu lower. That is so slight that parallel spins are shown by convention. The gap depends on the order: in r²SCAN+rVV10 and on the same k-points, another state, with opposed spins and no net moment, has a gap that is 0.25 eV wider."]}}